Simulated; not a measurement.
{"formula": "CsOsC3O3Cl3", "space_group": "P2_1/c", "property": "Bader charges", "method": {"name": "r²SCAN, with Bader's analysis of the density", "program": "our DFT code", "known_error": "In our tests on over 100 crystals, our DFT code's and VASP's mean charges of an element differed by 0.01 e in the median, and by about 0.3 e at most, in perchlorates, where our DFT code's match a calculation with all the electrons."}, "notes": ["A Bader charge is not an oxidation state: in a salt it's usually smaller, and in an alloy it also counts how the atoms share the space.", "Our own script averages the atoms' charges, and gives any maximum of the density on a bond between two like atoms of a non-metal or metalloid to those atoms.", "The values leave out spin–orbit coupling.", "The remaining notes are on the crystal's structure and ground state.", "The gap in r²SCAN is typically 20 to 30% too narrow, by our tests.", "With spin–orbit coupling a gap in r²SCAN is usually too narrow, so it needn't be nearer the real one than the gap without."], "caution": "The crystal's structure or ground state is in some doubt; see the notes after the results.", "structure": {"cell": {"a": 9.991, "b": 9.398, "c": 11.147, "beta": 90.22}, "sites": [["Cs", "4e", 0.1215, 0.2495, 0.043], ["Os", "4e", 0.2943, 0.6193, 0.7885], ["C", "4e", 0.2739, 0.6813, 0.2909], ["C", "4e", 0.3696, 0.622, 0.6339], ["C", "4e", 0.4635, 0.6275, 0.8632], ["O", "4e", 0.2625, 0.5604, 0.2954], ["O", "4e", 0.4166, 0.6208, 0.5406], ["O", "4e", 0.4351, 0.1276, 0.5894], ["Cl", "4e", 0.0694, 0.5873, 0.7046], ["Cl", "4e", 0.1932, 0.6066, 0.9872], ["Cl", "4e", 0.3154, 0.1404, 0.2917]], "relaxed_in": "r²SCAN", "starting_structure": "a measured one from the Crystallography Open Database"}, "values": {"mean_charges_e": {"Cs": 0.9, "Os": 1.35, "C": 1.05, "O": -1.17, "Cl": -0.63}, "mean_basin_volumes_Å3": {"Cs": 39.6, "Os": 14.0, "C": 9.6, "O": 20.3, "Cl": 33.7}}, "ground_state": {"method": "r²SCAN", "program": "our DFT code", "energy_above_hull_meV_per_atom": 6, "magnetic_order": "none"}, "notes_on_the_results": {"notes": ["The basins leave out 7% of the cell, where the density is under 0.001 electrons per bohr³.", "The remaining notes are on the crystal's structure and ground state.", "The ground state's band edges weren't searched for again with spin–orbit coupling, so its gap with that may be too wide."]}, "run_times": {"this_property": ["Our DFT code, r²SCAN single point with Bader charges (44 atoms, 48 k-points): 41 s on 16 vCPUs (AMD EPYC)."]}}